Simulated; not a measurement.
{"property": "how strain changes a point defect's energies", "host": "hcp Ti", "formula": "Ti", "defect": "Ag on a site of Ti", "symbol": "Ag_Ti", "method": "Plane-wave PAW DFT, in a supercell of 96 sites with 6×6×4 k-points, Methfessel–Paxton smearing of 0.2 eV and the defect's own symmetry, at 0 K and without vibrations, dispersion or spin–orbit coupling. It started on that site and was rattled and relaxed, and no other site was searched. PBEsol relaxed the atoms to 0.005 eV/Å without strain, and to 0.01 at each strain of the series. r²SCAN and RPBE each moved the atoms again, without strain. Each method has its own lattice and elastic constants, and its cutoff's middle is 390 eV in PBEsol, 450 eV in r²SCAN and 390 eV in RPBE. Each relaxed cell was searched for lower electronic states of that symmetry. A strained one starts from the unstrained structure and magnetic order, so another form may come lower under strain. Dipoles come from the stress less the perfect supercell's, averaged over the defect's own symmetry.", "known_error": "On about 4×4×4 k-points the main method (PBEsol, or RPBE in Fe, Co and Ni) missed 63 measured volumes of solutes and vacancies in elemental metals by just over 25% of their mean size on average, with every clear sign right, which narrowly fails a mark that was set beforehand. It was worst in iron and for both vacancies that were checked, whose contractions came out about twice the measured ones. No compound was checked. The series' departures from straight lines depend on the k-mesh, and are unsure.", "definitions": "Strain and stress are positive in tension. The conventional cell's a lies along x and its b in the plane of x and y, and tensors are listed as xx, yy, zz, yz, xz and xy. The elastic dipole is minus the formation energy's slope in the strain, with the atoms' chemical potentials fixed. The relaxation volume is that energy's slope in the pressure, where 1 Å³ is 6.24 meV/GPa. It's the crystal's change of volume at a fixed number of sites. An atom's listed neighbours are only its nearest, and may leave out bonds that are over about a tenth longer. Under biaxial strain the crystal is a film on the named plane with a free face, and under uniaxial stress a bar along the named direction with free sides, both by linear elasticity.", "notes": ["In this host the slopes under biaxial strain or uniaxial stress may depend on the k-mesh. In three of eight repeats on a finer k-mesh in non-cubic metals, a single defect's slope under biaxial strain or uniaxial stress moved by 12 to 17%, while its volume held."], "host_crystal": {"space_group": "P6_3/mmc", "a_b_c_Å": {"PBEsol": [2.901, 2.901, 4.589], "r²SCAN": [2.935, 2.935, 4.637], "RPBE": [2.967, 2.967, 4.695]}, "volume_per_atom_Å3": {"PBEsol": 16.72, "r²SCAN": 17.3, "RPBE": 17.89}, "bulk_modulus_GPa": {"PBEsol": 120, "r²SCAN": 118, "RPBE": 106}, "elastic_constants_in_PBEsol_GPa": {"C11": 178, "C12": 95, "C13": 82, "C33": 201, "C44": 41, "C66": 41}}, "structure_in_PBEsol": {"point_group_within_0.04_Å": "-6m2", "in_words": "One Ag has 12 Ti at 2.85 to 2.91 Å, and lies on a site of Ti, which in the perfect crystal has 12 neighbours at a mean 2.87 Å.", "nearest_atoms_Å": ["Ag 0.00 0.00 0.00", "Ti 1.46 -0.84 2.31", "Ti 1.46 -0.84 -2.31", "Ti 0.00 1.69 2.31", "Ti -1.46 -0.84 2.31", "Ti 0.00 1.69 -2.31", "Ti -1.46 -0.84 -2.31", "Ti -1.49 2.50 0.00", "Ti -2.91 0.05 0.00", "Ti 1.41 -2.54 0.00", "Ti 2.91 0.05 0.00", "Ti -1.41 -2.54 0.00", "Ti 1.49 2.50 0.00"]}, "elastic_dipole_eV": {"PBEsol": [-1.0, -1.0, 0.7, 0.0, 0.0, 0.0], "r²SCAN": [-1.2, -1.2, 0.6, 0.0, 0.0, 0.0], "RPBE": [-0.6, -0.6, 1.1, 0.0, 0.0, 0.0]}, "relaxation_volume_Å3": {"PBEsol": -0.6, "r²SCAN": -0.7, "RPBE": -0.1}, "slopes_of_the_formation_energy": {"meV_per_%_of_biaxial_strain": {"(0 0 1)": {"PBEsol": 25, "r²SCAN": 28, "RPBE": 20}}, "meV_per_%_of_strain_under_uniaxial_stress": {"[1 0 0]": {"PBEsol": 7, "r²SCAN": 9, "RPBE": 6}}}, "agreement_of_the_methods": "Each of the defect's volumes and slopes has 3 methods. Of the 3 that aren't close to zero, they agree on every sign, and their range is a median 29% of the largest size.", "series_in_PBEsol": {"hydrostatic_pressure": {"volume_change_%": [-1.5, 0.0, 1.5], "pressure_GPa": [1.85, 0.0, -1.74], "defect": {"change_in_formation_energy_meV": [-6, 0, 7], "mean_distance_from_Ag_to_its_12_nearest_Ti_Å": [2.867, 2.881, 2.897]}}, "biaxial_strain_on_(0 0 1)": {"strain_%": [-2.0, -1.0, 0.0, 1.0, 2.0], "stress_GPa": [-4.26, -2.1, 0.0, 2.02, 3.93], "volume_change_per_unit_strain": 1.18, "defect": {"change_in_formation_energy_meV": [-45, -24, 0, 25, 46], "mean_distance_from_Ag_to_its_12_nearest_Ti_Å": [2.861, 2.871, 2.881, 2.891, 2.901]}}, "uniaxial_stress_along_[1 0 0]": {"strain_%": [-1.0, 0.0, 1.0], "stress_GPa": [-1.24, 0.0, 1.11], "volume_change_per_unit_strain": 0.34, "defect": {"change_in_formation_energy_meV": [-7, 0, 8], "mean_distance_from_Ag_to_its_12_nearest_Ti_Å": [2.879, 2.881, 2.885]}}}, "run_times": ["PBEsol relaxation, in the DFT code (96 atoms): 43 s on 32 vCPUs (Intel Xeon).", "PBEsol relaxation and search for lower states of the perfect supercell, in the DFT code (96 atoms): 93 s on 32 vCPUs (AMD EPYC).", "PBEsol relaxation and search for lower states, in the DFT code (96 atoms): 221 s on 32 vCPUs (AMD EPYC).", "PBEsol relaxations and searches for lower states under strain of the perfect supercell, in the DFT code, 3 runs (96 atoms): 123 to 207 s each on 32 vCPUs (AMD EPYC).", "PBEsol relaxations and searches for lower states under strain, in the DFT code, 3 runs (96 atoms): 745 to 1,036 s each on 32 vCPUs (AMD EPYC, AMD EPYC 9755, Intel Xeon).", "r²SCAN relaxation and search for lower states of the perfect supercell, in the DFT code (96 atoms): 90 s on 32 vCPUs (AMD EPYC).", "r²SCAN relaxation and search for lower states, in the DFT code (96 atoms): 986 s on 32 vCPUs (AMD EPYC 9755).", "RPBE relaxation and search for lower states of the perfect supercell, in the DFT code (96 atoms): 54 s on 32 vCPUs (AMD EPYC).", "RPBE relaxation and search for lower states, in the DFT code (96 atoms): 290 s on 32 vCPUs (AMD EPYC)."]}